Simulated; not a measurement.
{"material": "amorphous SiO₂/largely crystalline HfO₂ with an oxide layer of 75% Pr and 25% Sr", "family": "dipole layers between amorphous silica and largely crystalline hafnia", "design": {"dopant": "Sr", "codopant": "Pr", "share": 75}, "added_cations_1e14_per_cm2": {"Pr": 5.44, "Sr": 1.81}, "method": "Learned potentials made this structure. NEP89 quenched the two films, and PET-MAD relaxed them, and then, with every mass set to 25 u, melted the middle of the stack at 5000 K, held it at 3200 K for 4.5 ps, cooled it to 1400 K in 9 ps and then to 100 K, and relaxed it. r²SCAN in our DFT code at 500 eV (PAW, Γ point, dipole correction) then relaxed it for up to 12 steps, towards 0.12 eV/Å. Atoms tagged 0 stayed where the potentials put them, and those tagged 2 moved as one body. The undoped stacks' and crystalline oxides' values were calculated beforehand in our DFT code, with the same PAW files. A threshold shift is the vacuum step of a blank, which is the same stack with a layer of HfO₂, less this stack's. The learned potential is poor for open 4f shells, so it melted La in place of Pr, and only the DFT relaxation tells the two apart. There Pr is trivalent, with its 4f electrons held in the core, so their levels are left out of the gap.", "check_against_measurements": "This method missed its check: for six elements, differences between mean shifts were 0.32 V off, where 0.25 was allowed and predicting no change gives 0.44. That supports a large change's direction, and not its size. The other quantities are unchecked. No measured shift was compared for Pr. Measured with Sr alone, in other stacks: the most negative of five caps of unknown dose (Kirsch et al., Applied Physics Letters, 2008), whose shifts were 0.25 to 0.6 V in size (Sivasubramani et al., VLSI Symposium 2007).", "limits": "There is no silicon channel, gate metal or fixed charge, and the layer was put at the interface by hand. The potentials have no explicit long-range electrostatics. PET-MAD's energies favour large dipoles more than r²SCAN's do, so it probably exaggerates differences between layers. The slab's free faces can set its gap. The melt's height is fixed by an assumed volume for each oxide, which the added thickness mostly repeats.", "note": "This is one small glass. Its step scatters from glass to glass by 0.6 to 1.2 V, depending on the layer, so only the mean of many is a prediction. A state's shares are as our DFT code divides it among the atoms, and another division would give other shares.", "caution": "Some of these results are doubtful; see the notes after them.", "zero_of_the_shifts": "The blank only adds HfO₂ to HfO₂, which should shift nothing, yet its vacuum step lies 0.26 ± 0.05 V from that of the stack with no layer, for an unknown cause. So the zero of these shifts is unsure by about that much, and those from the blank were mostly more negative than the measured ones.", "threshold_shift_of_all_cells_V": {"mean": -0.801, "standard_error": 0.067, "cells": 128, "mean_from_the_stack_with_no_layer": -0.536}, "r2SCAN": {"vacuum_step_hafnia_less_silica_eV": -1.366, "slab_gap_eV": 3.988, "highest_filled_state_shares": {"O": 0.95, "Si": 0.01, "Hf": 0.0, "Pr": 0.03, "Sr": 0.0}, "lowest_empty_state_shares": {"O": 0.39, "Si": 0.0, "Hf": 0.61, "Pr": 0.0, "Sr": 0.0}, "threshold_shift_V": 0.415, "largest_force_left_eV_per_angstrom": 0.109, "dopants": {"Pr": {"effective_coordination_number": 5.5, "oxygen_bond_angstrom": 2.391, "share_of_its_oxygens_on_Si": 0.71, "share_of_its_oxygens_on_Hf": 0.39}, "Sr": {"effective_coordination_number": 5.43, "oxygen_bond_angstrom": 2.503, "share_of_its_oxygens_on_Si": 0.42, "share_of_its_oxygens_on_Hf": 0.58}}, "Si_O_Si_bridges": 39, "oxygens_on_one_Si": 18, "O_O_bonds": 0}, "structure_from_the_learned_potentials": {"cell_angstrom": [10.5, 10.5, 29.0], "elements": "O O O O Si O O Si O O O Si O O Si O O Si O O O O O O O O O O Si O Si O Si O O Si O Si O O O O Si O Si O O Si O O Si Si Si O O Si O O O O O Si Si O Si Si O Si Si Si O O O O O O O O O O Hf Hf Hf Hf Hf O Hf O O Hf Hf O O O O O O O O Hf O O O Hf Hf O Hf O O Hf Hf O Hf O O Hf O O O O O O Hf O O Hf Hf Hf O O Hf Hf Hf O Hf O O O O O O O O O O Pr O Sr O Pr O O O O Pr O Sr O O Pr Pr Pr O", "tags": "0100001010110000100011001011011001110111011010101010100011111110001101102121212122212111221212222211221212211112222121111221121121112222111112211111111111111111111", "positions_angstrom": [[1.927, 1.31, 7.427], [10.135, 5.899, 16.126], [3.949, 4.829, 5.656], [0.362, 1.265, 5.306], [1.901, 1.433, 5.794], [4.692, 8.739, 5.172], [0.96, 7.855, 15.01], [2.369, 4.428, 5.786], [2.935, 4.091, 14.139], [0.579, 6.617, 7.23], [4.999, 3.86, 15.693], [3.77, 0.109, 15.457], [9.398, 4.539, 7.007], [5.057, 4.369, 7.857], [8.849, 8.543, 5.852], [2.846, 0.21, 5.28], [0.905, 9.149, 12.02], [0.757, 1.27, 8.544], [10.086, 7.746, 5.131], [2.122, 8.178, 5.651], [7.797, 0.128, 13.344], [8.401, 5.456, 11.882], [7.41, 8.107, 5.219], [7.438, 3.297, 8.232], [5.286, 3.562, 12.388], [5.612, 6.641, 6.466], [4.99, 7.92, 9.31], [6.718, 4.862, 9.996], [5.364, 5.053, 6.426], [0.735, 4.483, 12.517], [4.365, 2.722, 11.422], [6.166, 9.104, 7.29], [8.04, 3.655, 6.755], [2.771, 3.013, 11.742], [10.072, 5.783, 9.123], [9.338, 7.423, 8.861], [9.86, 1.13, 7.739], [3.541, 3.303, 15.464], [6.992, 0.886, 10.942], [0.568, 2.714, 9.277], [2.357, 2.89, 5.233], [9.421, 0.092, 11.246], [0.414, 7.346, 16.421], [6.804, 4.389, 5.945], [1.862, 3.423, 13.053], [1.598, 4.3, 7.242], [4.455, 1.107, 11.619], [5.981, 8.136, 5.982], [5.42, 9.235, 11.538], [1.528, 5.65, 5.031], [5.532, 0.22, 10.838], [9.491, 1.085, 6.152], [6.033, 3.798, 9.018], [8.904, 10.156, 5.7], [3.611, 9.394, 7.478], [0.962, 7.053, 5.713], [3.538, 7.226, 11.385], [10.206, 8.438, 9.733], [9.518, 8.152, 16.854], [1.018, 0.124, 9.656], [7.974, 7.11, 9.682], [8.224, 0.921, 12.02], [4.936, 7.753, 10.923], [8.875, 8.168, 7.426], [4.966, 9.235, 8.369], [0.256, 5.11, 7.745], [4.987, 2.91, 9.883], [7.396, 6.08, 10.809], [3.306, 9.262, 5.878], [0.177, 9.684, 10.704], [5.174, 0.04, 9.274], [8.444, 2.309, 5.932], [2.55, 6.626, 23.907], [4.057, 5.262, 18.339], [2.545, 1.376, 23.909], [9.801, 8.133, 19.622], [6.047, 9.066, 23.965], [0.803, 5.338, 18.414], [4.294, 1.416, 21.955], [7.525, 0.431, 18.132], [9.548, 5.254, 22.435], [4.298, 2.669, 23.539], [0.799, 7.918, 23.537], [9.626, 4.306, 17.879], [7.796, 7.918, 23.537], [6.032, 0.194, 20.367], [0.79, 6.835, 19.81], [9.46, 0.57, 20.115], [7.797, 1.418, 21.954], [0.798, 2.668, 23.538], [0.911, 1.349, 19.854], [2.548, 9.066, 23.969], [9.569, 5.583, 20.326], [0.799, 4.14, 22.149], [0.794, 1.417, 21.953], [2.548, 3.817, 23.967], [9.546, 6.622, 23.907], [7.795, 6.668, 21.952], [9.647, 0.125, 16.404], [2.648, 9.327, 18.452], [6.046, 6.625, 23.907], [9.548, 3.814, 23.96], [2.518, 5.424, 20.349], [2.55, 0.004, 22.44], [9.265, 9.741, 18.198], [6.047, 1.376, 23.909], [6.047, 5.255, 22.436], [8.727, 2.44, 12.307], [8.325, 3.197, 18.891], [8.002, 6.847, 19.793], [4.367, 1.366, 19.9], [7.797, 9.391, 22.149], [6.048, 0.005, 22.439], [9.548, 9.062, 23.96], [6.048, 3.816, 23.964], [7.555, 1.605, 19.773], [4.295, 6.666, 21.95], [4.678, 7.216, 14.077], [2.487, 7.952, 19.985], [2.718, 2.602, 19.818], [6.112, 5.994, 20.156], [4.297, 4.139, 22.15], [4.297, 7.917, 23.537], [4.238, 0.197, 18.319], [2.526, 3.488, 16.72], [7.798, 2.669, 23.538], [5.955, 9.499, 17.809], [8.041, 6.906, 16.048], [4.298, 9.389, 22.15], [0.55, 2.778, 18.501], [2.403, 4.169, 18.628], [4.191, 6.651, 19.772], [9.549, 0.004, 22.437], [0.801, 9.391, 22.151], [2.548, 5.254, 22.437], [7.797, 4.141, 22.148], [4.512, 8.188, 18.484], [7.512, 5.128, 15.277], [5.781, 2.646, 19.458], [6.508, 8.122, 16.423], [5.297, 10.389, 16.001], [9.548, 1.372, 23.91], [0.796, 6.665, 21.953], [7.474, 8.537, 18.844], [3.436, 1.694, 15.218], [9.432, 4.203, 14.19], [6.151, 6.829, 11.545], [9.798, 9.456, 14.09], [8.126, 5.831, 18.009], [5.628, 5.237, 13.789], [2.586, 10.06, 16.433], [0.951, 2.397, 13.938], [3.723, 9.863, 14.039], [0.828, 10.416, 18.436], [2.594, 7.962, 13.316], [9.66, 3.253, 16.216], [6.196, 4.274, 17.745], [8.128, 7.746, 14.28], [1.413, 7.691, 17.677], [9.803, 3.789, 10.739], [6.118, 9.056, 14.118], [0.833, 1.528, 16.25], [2.546, 0.111, 20.296]]}, "structure_after_r2SCAN": {"cell_angstrom": [10.5, 10.5, 29.0], "elements": "O O O O Si O O Si O O O Si O O Si O O Si O O O O O O O O O O Si O Si O Si O O Si O Si O O O O Si O Si O O Si O O Si Si Si O O Si O O O O O Si Si O Si Si O Si Si Si O O O O O O O O O O Hf Hf Hf Hf Hf O Hf O O Hf Hf O O O O O O O O Hf O O O Hf Hf O Hf O O Hf Hf O Hf O O Hf O O O O O O Hf O O Hf Hf Hf O O Hf Hf Hf O Hf O O O O O O O O O O Pr O Sr O Pr O O O O Pr O Sr O O Pr Pr Pr O", "tags": "0100001010110000100011001011011001110111011010101010100011111110001101102121212122212111221212222211221212211112222121111221121121112222111112211111111111111111111", "positions_angstrom": [[1.927, 1.31, 7.427], [10.257, 6.094, 16.086], [3.949, 4.829, 5.656], [0.362, 1.265, 5.306], [1.901, 1.433, 5.794], [4.692, 8.739, 5.172], [1.091, 8.046, 14.968], [2.369, 4.428, 5.786], [2.982, 4.314, 14.106], [0.579, 6.617, 7.23], [5.086, 4.145, 15.638], [3.903, 0.36, 15.416], [9.398, 4.539, 7.007], [5.057, 4.369, 7.857], [8.849, 8.543, 5.852], [2.846, 0.21, 5.28], [0.978, 9.217, 12.011], [0.757, 1.27, 8.544], [10.086, 7.746, 5.131], [2.122, 8.178, 5.651], [7.862, 0.264, 13.315], [8.37, 5.463, 11.91], [7.41, 8.107, 5.219], [7.438, 3.297, 8.232], [5.364, 3.594, 12.468], [5.612, 6.641, 6.466], [5.007, 7.933, 9.323], [6.768, 4.953, 9.912], [5.364, 5.053, 6.426], [0.782, 4.589, 12.505], [4.444, 2.783, 11.48], [6.166, 9.104, 7.29], [8.04, 3.655, 6.755], [2.841, 3.092, 11.78], [10.067, 5.791, 9.12], [9.368, 7.457, 8.864], [9.86, 1.13, 7.739], [3.637, 3.56, 15.422], [7.035, 0.919, 10.889], [0.571, 2.724, 9.26], [2.357, 2.89, 5.233], [9.455, 0.086, 11.218], [0.543, 7.546, 16.38], [6.804, 4.389, 5.945], [1.934, 3.562, 13.062], [1.598, 4.3, 7.242], [4.517, 1.161, 11.622], [5.981, 8.136, 5.982], [5.477, 9.273, 11.546], [1.528, 5.65, 5.031], [5.567, 0.257, 10.821], [9.491, 1.085, 6.152], [6.057, 3.836, 9.015], [8.904, 10.156, 5.7], [3.611, 9.394, 7.478], [0.962, 7.053, 5.713], [3.55, 7.3, 11.412], [10.289, 8.446, 9.711], [9.644, 8.35, 16.803], [1.066, 0.138, 9.647], [8.034, 7.192, 9.742], [8.28, 0.98, 11.949], [4.955, 7.796, 10.94], [8.875, 8.168, 7.426], [4.966, 9.235, 8.369], [0.256, 5.11, 7.745], [5.043, 2.986, 9.94], [7.418, 6.121, 10.801], [3.306, 9.262, 5.878], [0.231, 9.699, 10.687], [5.165, 0.049, 9.272], [8.444, 2.309, 5.932], [2.669, 6.943, 23.873], [4.175, 5.517, 18.307], [2.665, 1.694, 23.876], [9.929, 8.379, 19.552], [6.167, 9.383, 23.932], [0.902, 5.582, 18.387], [4.414, 1.733, 21.922], [7.66, 0.663, 18.087], [9.667, 5.572, 22.402], [4.417, 2.986, 23.506], [0.918, 8.235, 23.503], [9.748, 4.528, 17.807], [7.916, 8.236, 23.503], [6.153, 0.471, 20.343], [0.912, 7.095, 19.765], [9.588, 0.832, 20.093], [7.916, 1.736, 21.921], [0.917, 2.985, 23.504], [1.033, 1.606, 19.813], [2.668, 9.384, 23.935], [9.694, 5.863, 20.312], [0.918, 4.457, 22.115], [0.913, 1.734, 21.92], [2.667, 4.134, 23.933], [9.666, 6.94, 23.874], [7.914, 6.985, 21.919], [9.787, 0.32, 16.351], [2.78, 9.579, 18.41], [6.165, 6.942, 23.873], [9.667, 4.131, 23.927], [2.635, 5.695, 20.312], [2.669, 0.322, 22.407], [9.404, 9.976, 18.122], [6.167, 1.693, 23.876], [6.167, 5.572, 22.402], [8.827, 2.496, 12.21], [8.449, 3.439, 18.844], [8.121, 7.088, 19.74], [4.492, 1.625, 19.856], [7.916, 9.708, 22.116], [6.167, 0.322, 22.406], [9.668, 9.38, 23.927], [6.168, 4.134, 23.93], [7.686, 1.847, 19.718], [4.415, 6.983, 21.916], [4.808, 7.393, 14.043], [2.61, 8.219, 19.941], [2.842, 2.86, 19.756], [6.228, 6.241, 20.14], [4.417, 4.456, 22.116], [4.416, 8.234, 23.504], [4.372, 0.435, 18.29], [2.638, 3.736, 16.692], [7.917, 2.986, 23.504], [6.092, 9.729, 17.767], [8.188, 7.094, 15.969], [4.417, 9.706, 22.117], [0.672, 3.024, 18.449], [2.516, 4.436, 18.592], [4.315, 6.909, 19.726], [9.668, 0.322, 22.404], [0.921, 9.708, 22.117], [2.667, 5.571, 22.403], [7.916, 4.458, 22.114], [4.64, 8.428, 18.43], [7.626, 5.3, 15.22], [5.906, 2.883, 19.38], [6.687, 8.357, 16.39], [5.424, 10.618, 15.965], [9.667, 1.69, 23.876], [0.916, 6.983, 21.919], [7.59, 8.776, 18.821], [3.566, 1.946, 15.19], [9.45, 4.226, 14.114], [6.157, 6.835, 11.538], [9.904, 9.64, 14.034], [8.239, 6.059, 17.966], [5.78, 5.411, 13.725], [2.716, 10.321, 16.393], [1.032, 2.542, 13.964], [3.867, 10.104, 14.004], [0.963, 10.684, 18.392], [2.741, 8.211, 13.335], [9.762, 3.428, 16.185], [6.307, 4.517, 17.683], [8.242, 7.912, 14.21], [1.545, 7.92, 17.631], [9.927, 3.901, 10.738], [6.22, 9.23, 14.138], [0.99, 1.769, 16.264], [2.67, 0.384, 20.264]]}, "notes_on_the_results": {"known_limit": "Where our DFT code holds a lanthanide's 4f shell in the core, it uses pslibrary's PAW files with an added f projector. That projector was set by agreement with VASP, so a repeat in VASP isn't wholly independent. "}, "run_times": ["melt and quench of 2 cells with the learned potential PET-MAD, 64 runs (163 atoms): 2,326 to 5,967 s each on 4 vCPUs (AMD EPYC, Intel Xeon).", "r²SCAN relaxation in our DFT code, 128 runs (163 atoms): 181 to 1,067 s each on 16 vCPUs (AMD EPYC, Intel Xeon).", "HSE06 single point in our DFT code, 4 runs (163 atoms): 485 to 1,467 s each on 16 vCPUs (AMD EPYC, Intel Xeon)."]}